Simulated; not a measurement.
{"material": "amorphous Si₂N₂O", "defect": "interstitial Na", "method": "These results are calculated by density functional theory, in the hybrid HSE06 unless a key names another functional. The film is modelled by 6 periodic cells, with no surface, which were chosen from 32 for a low energy, a wide gap and few dangling bonds. First the learned potential PET-MAD-S 1.6 quenched 1 from the melt at about 60 K/ps, with springs to keep hot anions from pairing; learned NEP potentials quenched 5 from the melt at about 4 K/ps and a chosen density, with springs against gas molecules, and the learned PET-MAD-S 1.6 annealed those. r²SCAN then aged each by keeping whichever of over 100 local disturbances lowered it, and r²SCAN+rVV10 relaxed it to zero stress. Plain r²SCAN then relaxed its atoms once more. Each site is a random hollow of a cell. The film only relaxes about the defect, and isn't melted or annealed with it, so an impurity that was there during growth may be bonded otherwise. The search can move the defect by a bond or more, and to another place at each charge. Our plane-wave PAW DFT code relaxed each charge at fixed volume and spin, first in r²SCAN (500 eV) from distorted starts and from the neighbouring charges' structures, and then in HSE06 (450 eV) from the best of those, at the k-point (¼, ¼, ¼), with Γ too for the band edges. Spin–orbit coupling and zero-point motion are left out. Charged cells have Kumagai and Oba's correction, and vertical levels that of Gake et al., both in our own code, with the film's dielectric constants from perturbation theory in r²SCAN, at Γ in one to three of its cells.", "known_error": "In our tests, mostly on vacancies, H and main-group guests in oxides and nitrides, a site's thermodynamic level in HSE06 moved by 0.05 eV in VASP at the same structures (root mean square), by 0.2 in a cell four times as large, and by 0.2 with 60% more starts, which moved a mean of six sites by 0.1. Most hardly moved, and a few by 1 eV or more. Those starts moved HSE06's vertical levels by 0.4 eV, and formation energies in both HSE06 and r²SCAN by 0.2, apart from two sites in Si₃N₄. Where we compared them, HSE06's gaps of such cells lay from about 1.5 eV under measured ones (SiO₂ and AlN) to about 1 over (Nb₂O₅), so whether a level near an edge is in a real film's gap isn't settled.", "check_against_measurements": "We found no measured level of an identified defect in an amorphous nitride. In HSE06, eleven vertical levels in amorphous oxides were 0.9 eV from measured absorption, photoemission and detrapping energies (root mean square), which misses our bar of 0.6, though an absorption also has the attraction that these leave out. The error in a change was 1.2 eV, against 2.1 for predicting none. HSE06's thermodynamic levels in two silicate glasses failed against redox potentials in melts: under 80% of pairs were in order, and changes were worse than predicting none. A melt compensates each charge and these cells don't, and the errors follow the defect's charge, by about 1 eV for each unit.", "definitions": "A level is the Fermi level at which two relaxed charges are equal in energy, whatever barrier lies between them. A vertical level keeps the atoms of its first charge, and has no attraction between electron and hole. Each method's edges are its own highest filled and lowest empty levels of the same cell with nothing added. They can be tail states, and they and the film's own traps can lie on the miscoordinated atoms that a fast quench leaves. U is the level at which a charge gains an electron less that at which it loses one. It is given only at sites where every carrier is on or beside the defect, and the spin on the Na changes in both steps with no bond between anions made or broken, so its mean needn't be the difference of the mean levels. A carrier counts as spread if under about half of it lies in a sphere of 15 atoms' volume. So small a cell can't hold a shallow, hydrogen-like state. A state with no unpaired electron is spin-restricted. Each method has its own state of each charge, which is the lowest that it found, except that one with a spread carrier has to be 0.7 eV lower to count, and one with a carrier trapped elsewhere 0.5 eV. Charges that weren't tried can be lower, as the film itself can trap further carriers. A bond is any contact within 0.45 Å of the covalent radii's sum that no third atom bridges at over 80°. Formation energies have the Fermi level at the method's own valence edge, and exchange atoms with bcc Na. They leave out what the glass itself gained, where undoing the defect shows a gain. If the Na held all the change, its formal valence would be the charge. An atom's spin or share is that in its Voronoi cell.", "charges_tried": ["+1", "0"], "site": "1 of 6", "place_angstrom": [7.46, 8.72, 9.76], "the_host_cells_atoms_by_number_of_bonds_in_r2scan": {"N": {"3": 44}, "O": {"2": 22}, "Si": {"4": 44}}, "structure_before_relaxing_made_from_the_r2scan_host": {"lattice_angstrom": [[11.022, -0.137, 0.061], [-0.137, 10.921, 0.035], [0.061, 0.035, 10.791]], "positions_angstrom": {"N1": [3.45, 0.89, 3.95], "N2": [7.99, 3.3, 9.17], "N3": [1.53, 9.65, 4.34], "N4": [6.12, 5.06, 7.89], "N5": [3.49, 0.44, 9.02], "N6": [10.26, 2.83, 3.14], "N7": [5.55, 7.4, 6.23], "N8": [6.37, 1.04, 4.39], "N9": [5.03, 4.61, 10.49], "N10": [3.64, 9.05, 10.58], "N11": [4.93, 0.68, 6.58], "N12": [4.88, 2.7, 8.5], "N13": [4.54, 2.79, 2.05], "N14": [6.62, 2.12, 0.44], "N15": [1.38, 8.79, 1.58], "N16": [0.16, 9.2, 6.72], "N17": [6.08, 4.74, 2.17], "N18": [4.64, 6.94, 9.14], "N19": [0.5, 1.02, 10.42], "N20": [4.67, 9.4, 4.94], "N21": [1.73, 7.89, 9.53], "N22": [10.86, 1.03, 7.78], "N23": [0.22, 6.28, 5.93], "N24": [6.95, 2.76, 6.6], "N25": [2.53, 2.38, 7.16], "N26": [7.3, 9.43, 4.46], "N27": [10.36, 9.59, 9.31], "N28": [8.84, 5.11, 7.34], "N29": [10.56, 7.89, 3.03], "N30": [3.05, 0.75, 0.91], "N31": [2.53, 7.8, 6.18], "N32": [8.3, 6.75, 2.13], "N33": [10.37, 7.36, 0.24], "N34": [9.1, 0.98, 10.05], "N35": [9.21, 7.87, 5.26], "N36": [0.75, 1.43, 5.12], "N37": [8.6, 5.72, 10.04], "N38": [2.05, 6.96, 3.7], "N39": [0.64, 3.85, 7.04], "N40": [9.26, 0.19, 4.24], "N41": [9.79, 4.44, 0.94], "N42": [3.1, 6.57, 0.95], "N43": [4.09, 9.12, 7.78], "N44": [10.11, 7.2, 8.21], "O45": [8.88, 10.09, 6.84], "O46": [9.87, 9.85, 1.2], "O47": [10.54, 3.34, 9.5], "O48": [2.37, 10.61, 6.56], "O49": [6.84, 0.93, 8.58], "O50": [6.06, 7.17, 3.55], "O51": [3.49, 4.93, 3.18], "O52": [5.25, 3.57, 4.64], "O53": [3.29, 4.76, 8.22], "O54": [2.64, 5.07, 5.75], "O55": [0.96, 5.16, 2.22], "O56": [7.74, 3.3, 3.99], "O57": [2.48, 2.73, 9.91], "O58": [1.22, 2.88, 1.32], "O59": [0.76, 0.7, 2.84], "O60": [7.61, 0.08, 2.02], "O61": [5.17, 0.2, 2.26], "O62": [9.73, 3.52, 5.61], "O63": [5.55, 10.76, 10.72], "O64": [5.86, 6.99, 0.84], "O65": [9.43, 5.41, 3.97], "O66": [7.38, 7.38, 8.23], "Si67": [5.92, 6.76, 7.84], "Si68": [9.25, 3.81, 4.11], "Si69": [10.39, 4.69, 6.56], "Si70": [5.65, 3.52, 0.91], "Si71": [5.9, 1.73, 7.52], "Si72": [6.59, 2.67, 4.93], "Si73": [6.59, 6.4, 2.18], "Si74": [6.31, 0.56, 1.16], "Si75": [4.82, 4.06, 3.15], "Si76": [1.79, 0.45, 4.12], "Si77": [10.37, 7.54, 6.53], "Si78": [-0.01, 8.1, 9.4], "Si79": [3.89, 10.71, 10.58], "Si80": [7.62, 0.06, 3.66], "Si81": [3.29, 2.1, 8.67], "Si82": [8.79, 9.6, 5.28], "Si83": [3.92, 1.23, 2.32], "Si84": [9.26, 6.14, 0.75], "Si85": [4.81, 4.37, 8.78], "Si86": [4.87, 0.24, 4.88], "Si87": [9.22, 4.12, 10.12], "Si88": [6.03, 8.3, 4.73], "Si89": [10.08, 10.69, 10.61], "Si90": [1.87, 6.44, 5.35], "Si91": [4.15, 8.36, 6.25], "Si92": [1.65, 9.28, 5.99], "Si93": [9.28, 7.0, 3.66], "Si94": [0.86, 2.12, 6.69], "Si95": [7.5, 4.04, 7.65], "Si96": [10.61, 1.26, 3.86], "Si97": [2.34, 4.12, 7.06], "Si98": [3.67, 10.72, 7.55], "Si99": [4.69, 6.29, 10.82], "Si100": [10.53, 1.73, 9.34], "Si101": [10.69, 8.48, 1.47], "Si102": [2.33, 8.04, 0.41], "Si103": [8.66, 6.42, 8.5], "Si104": [7.6, 1.76, 9.76], "Si105": [0.05, 3.86, 1.82], "Si106": [10.28, 10.24, 7.7], "Si107": [1.23, 8.39, 3.25], "Si108": [1.76, 1.75, 0.3], "Si109": [2.42, 5.86, 2.42], "Si110": [3.47, 8.23, 9.07], "Na111": [7.46, 8.72, 9.76]}}, "gap_in_hse06_ev": 5.14, "gap_in_r2scan_ev": 4.16, "levels": [{"charges": "+1/0", "above_valence_edge_in_hse06_ev": 3.98, "below_conduction_edge_in_hse06_ev": 1.16, "above_valence_edge_in_r2scan_ev": 3.24, "notes_on_hse06": ["Here a carrier lies mainly on the film's atoms beyond the defect's first neighbours at charge 0, in a trap that the film has anyway or that the defect made."]}], "states_in_hse06": [{"charge": "+1", "unpaired_electrons": 0, "lowest_of_the_charges_tried_at_fermi_levels": "below 3.98 eV", "formation_energy_in_r2scan_ev": -3.62, "correction_included_in_hse06_ev": 0.42, "bonds_of_the_added_Na": "O at 2.25, O at 2.32, O at 2.58, O at 2.73 Å", "other_minima": [{"uncorrected_energy_over_this_in_hse06_ev": 0.12, "unpaired_electrons": 0}], "unpaired_electrons_tried_in_either_method": [0], "starts": {"HSE06": 2, "r²SCAN": 8}, "largest_force_ev_per_angstrom": 0.03, "relaxed_positions_of_atoms_that_moved_over_0.15_angstrom": {"Na111": [7.06, 9.64, 8.7]}}, {"charge": "0", "unpaired_electrons": 1, "carriers": "some trapped elsewhere in the film", "lowest_of_the_charges_tried_at_fermi_levels": "above 3.98 eV", "formation_energy_in_r2scan_ev": -0.38, "bonds_of_the_added_Na": "O at 2.27, O at 2.31, O at 2.46 Å", "atoms_with_most_spin": [{"atom": "Si93", "spin": 0.51, "from_the_added_atom_angstrom": 5.9, "bonds": "O at 1.68, N at 1.74, N at 1.93, N at 1.97 Å"}, {"atom": "N35", "spin": 0.11, "from_the_added_atom_angstrom": 4.2, "bonds": "Si at 1.68, Si at 1.71, Si at 1.97 Å"}], "other_minima": [{"uncorrected_energy_over_this_in_hse06_ev": 0.08, "unpaired_electrons": 1}], "unpaired_electrons_tried_in_either_method": [1], "starts": {"HSE06": 3, "r²SCAN": 24}, "largest_force_ev_per_angstrom": 0.028, "relaxed_positions_of_atoms_that_moved_over_0.15_angstrom": {"N16": [0.31, 9.2, 6.9], "N32": [8.24, 6.68, 2.0], "N35": [9.37, 8.01, 5.4], "O50": [5.94, 7.25, 3.42], "Si93": [9.05, 7.04, 3.72], "Na111": [7.26, 9.66, 8.65]}}]}